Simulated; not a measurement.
{"formula": "Ge7Si9", "space_group": "P1", "property": "electric field gradients and quadrupole couplings", "method": {"name": "r²SCAN", "program": "dft", "known_error": "In our tests on 74 crystals, 83 quadrupole couplings of various elements lay typically 10% from the measured ones, and within 25% four times in five, though small ones can be far off."}, "notes": ["The gradients are for atoms at rest. Vzz is the tensor's principal value of largest size. A coupling is the size of eQVzz/h, for the isotope's tabulated quadrupole moment Q (Stone, IAEA, INDC(NDS)-0833, 2021). A site's number counts its element's sites in the structure's order."], "caution": "Some of these results are doubtful; see the notes after them.", "structure": {"cell": {"a": 7.827, "b": 7.83, "c": 11.069, "alpha": 89.99, "beta": 89.99, "gamma": 90}, "sites": [["Ge", "1a", 0, 0, 0], ["Ge", "1a", 0.0001, 0.004, 0.4937], ["Ge", "1a", 0.0028, 0.5059, 0.4951], ["Ge", "1a", 0.2485, 1, 0.6246], ["Ge", "1a", 0.2507, 0.2586, 0.7467], ["Ge", "1a", 0.4951, 0.2587, 0.3729], ["Ge", "1a", 0.4982, 0.7546, 0.8748], ["Ge", "1a", 0.4992, 0.0001, 0.4965], ["Ge", "1a", 0.502, 0.2548, 0.8774], ["Ge", "1a", 0.7468, 0.5058, 0.6237], ["Ge", "1a", 0.7507, 0.0039, 0.6263], ["Ge", "1a", 0.7504, 0.5097, 0.1217], ["Ge", "1a", 0.7522, 0.2531, 0.2472], ["Ge", "1a", 0.9972, 0.2586, 0.8746], ["Si", "1a", 0.0008, 0.751, 0.8724], ["Si", "1a", 0.0026, 0.5092, 0.9985], ["Si", "1a", 0.0035, 0.2551, 0.3702], ["Si", "1a", 0.2469, 0.2556, 0.2448], ["Si", "1a", 0.247, 0.751, 0.7492], ["Si", "1a", 0.2487, 0.5059, 0.1231], ["Si", "1a", 0.2503, 0.754, 0.2471], ["Si", "1a", 0.2521, 0.5096, 0.622], ["Si", "1a", 0.2521, 0.0039, 0.1254], ["Si", "1a", 0.4966, 0.5058, 0.0009], ["Si", "1a", 0.4966, 0.5096, 0.4977], ["Si", "1a", 0.499, 0.0035, 0.0024], ["Si", "1a", 0.499, 0.7513, 0.3705], ["Si", "1a", 0.7468, 0.0003, 0.1243], ["Si", "1a", 0.7486, 0.2559, 0.7493], ["Si", "1a", 0.7486, 0.7565, 0.2494], ["Si", "1a", 0.7522, 0.7536, 0.7515], ["Si", "1a", 0.9999, 0.7548, 0.3681]], "relaxed_in": "r²SCAN", "starting_structure": "a calculated one from the Open Quantum Materials Database"}, "values": {"sites": {"Ge1": {"Vzz_1e21_V_per_m2": 1.98, "asymmetry": 0.13, "Vzz_axis": "towards a neighbouring Ge", "isotope": "73Ge", "quadrupole_coupling_size_MHz": 9.38, "highest_NQR_line_MHz": 1.56}, "Ge2": {"Vzz_1e21_V_per_m2": 1.87, "asymmetry": 0.83, "Vzz_axis": "at 82° to its shortest bond (to Si)", "isotope": "73Ge", "quadrupole_coupling_size_MHz": 8.87, "highest_NQR_line_MHz": 1.39}, "Ge3": {"Vzz_1e21_V_per_m2": 2.37, "asymmetry": 0.03, "Vzz_axis": "towards a neighbouring Ge", "isotope": "73Ge", "quadrupole_coupling_size_MHz": 11.3, "highest_NQR_line_MHz": 1.88}, "Ge4": {"Vzz_1e21_V_per_m2": -1.83, "asymmetry": 0.43, "Vzz_axis": "towards a neighbouring Si", "isotope": "73Ge", "quadrupole_coupling_size_MHz": 8.65, "highest_NQR_line_MHz": 1.42}, "Ge5": {"Vzz_1e21_V_per_m2": -1.65, "asymmetry": 0.16, "Vzz_axis": "towards a neighbouring Si", "isotope": "73Ge", "quadrupole_coupling_size_MHz": 7.83, "highest_NQR_line_MHz": 1.3}, "Ge6": {"Vzz_1e21_V_per_m2": 1.89, "asymmetry": 0.98, "isotope": "73Ge", "quadrupole_coupling_size_MHz": 8.97, "highest_NQR_line_MHz": 1.37}, "Ge7": {"Vzz_1e21_V_per_m2": -0.55, "asymmetry": 0.5, "Vzz_axis": "towards a neighbouring Si", "isotope": "73Ge", "quadrupole_coupling_size_MHz": 2.62, "highest_NQR_line_MHz": 0.427}, "Ge8": {"Vzz_1e21_V_per_m2": -1.8, "asymmetry": 0.61, "Vzz_axis": "towards a neighbouring Si", "isotope": "73Ge", "quadrupole_coupling_size_MHz": 8.54, "highest_NQR_line_MHz": 1.38}, "Ge9": {"Vzz_1e21_V_per_m2": 1.97, "asymmetry": 0.29, "Vzz_axis": "towards a neighbouring Ge", "isotope": "73Ge", "quadrupole_coupling_size_MHz": 9.35, "highest_NQR_line_MHz": 1.55}, "Ge10": {"Vzz_1e21_V_per_m2": 2.44, "asymmetry": 0.03, "Vzz_axis": "towards a neighbouring Ge", "isotope": "73Ge", "quadrupole_coupling_size_MHz": 11.6, "highest_NQR_line_MHz": 1.93}, "Ge11": {"Vzz_1e21_V_per_m2": -1.83, "asymmetry": 0.97, "isotope": "73Ge", "quadrupole_coupling_size_MHz": 8.65, "highest_NQR_line_MHz": 1.33}, "Ge12": {"Vzz_1e21_V_per_m2": 2.1, "asymmetry": 0.11, "Vzz_axis": "towards a neighbouring Ge", "isotope": "73Ge", "quadrupole_coupling_size_MHz": 9.98, "highest_NQR_line_MHz": 1.66}, "Ge13": {"Vzz_1e21_V_per_m2": 2.16, "asymmetry": 0.96, "Vzz_axis": "at 89° to its shortest bond (to Si)", "isotope": "73Ge", "quadrupole_coupling_size_MHz": 10.3, "highest_NQR_line_MHz": 1.57}, "Ge14": {"Vzz_1e21_V_per_m2": 2.47, "asymmetry": 0.95, "Vzz_axis": "at 82° to its shortest bond (to Si)", "isotope": "73Ge", "quadrupole_coupling_size_MHz": 11.7, "highest_NQR_line_MHz": 1.8}, "Si1": {"Vzz_1e21_V_per_m2": 0.92, "asymmetry": 0.24}, "Si2": {"Vzz_1e21_V_per_m2": -0.8, "asymmetry": 0.85}, "Si3": {"Vzz_1e21_V_per_m2": -0.78, "asymmetry": 0.13}, "Si4": {"Vzz_1e21_V_per_m2": 0.74, "asymmetry": 0.48}, "Si5": {"Vzz_1e21_V_per_m2": -0.81, "asymmetry": 0.98}, "Si6": {"Vzz_1e21_V_per_m2": -0.179, "asymmetry": 0.83}, "Si7": {"Vzz_1e21_V_per_m2": 0.077, "asymmetry": 0.73}, "Si8": {"Vzz_1e21_V_per_m2": -0.92, "asymmetry": 0.86}, "Si9": {"Vzz_1e21_V_per_m2": 0.82, "asymmetry": 0.17}, "Si10": {"Vzz_1e21_V_per_m2": -0.65, "asymmetry": 0.1}, "Si11": {"Vzz_1e21_V_per_m2": -0.89, "asymmetry": 0.89}, "Si12": {"Vzz_1e21_V_per_m2": -0.82, "asymmetry": 0.94}, "Si13": {"Vzz_1e21_V_per_m2": 0.63, "asymmetry": 0.57}, "Si14": {"Vzz_1e21_V_per_m2": 0.89, "asymmetry": 0.97}, "Si15": {"Vzz_1e21_V_per_m2": -0.115, "asymmetry": 0.78}, "Si16": {"Vzz_1e21_V_per_m2": 0.64, "asymmetry": 0.22}, "Si17": {"Vzz_1e21_V_per_m2": -0.81, "asymmetry": 0.28}, "Si18": {"Vzz_1e21_V_per_m2": -0.67, "asymmetry": 0.85}}}, "ground_state": {"method": "r²SCAN", "program": "dft", "energy_above_hull_meV_per_atom": 9, "magnetic_order": "none"}, "notes_on_the_results": {"notes": ["By Löwdin's projections, Ge10's p orbital along the axis of Vzz holds 0.91 electrons, and the two across it 0.94 each on average; Ge14's p orbital along the axis of Vzz holds 0.91 electrons, and the two across it 0.93 each on average; Ge3's p orbital along the axis of Vzz holds 0.91 electrons, and the two across it 0.93 each on average. These counts move charge from anions to cations, so they compare only between sites with like neighbours, and to about 0.03 electron. In our tests an imbalance of under 0.2 electron followed the gradient poorly.", "Where the asymmetry is near 1, Vzz's sign and axis say little.", "The remaining notes are on the crystal's structure and ground state.", "At its size, the gap in r²SCAN is typically 20 to 40% too narrow, by our tests, and can be under half the real one."]}, "run_times": {"this_property": ["r²SCAN single point with electric field gradients (32 atoms, 64 k-points): 47 s on 16 vCPUs (AMD EPYC).", "r²SCAN single point (32 atoms, 64 k-points): 61 s on 16 vCPUs (AMD EPYC).", "Together these used 29 vCPU-minutes."]}}